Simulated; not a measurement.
{"formula": "Fe5Pt6Cu", "space_group": "Cmmm", "property": "electric field gradients and quadrupole couplings", "method": {"name": "r²SCAN", "program": "dft", "known_error": "These runs use the DFT code's usual PAW data, as the ground state did."}, "notes": ["The gradients are for atoms at rest. Vzz is the tensor's principal value of largest size. A coupling is the size of eQVzz/h, for the isotope's tabulated quadrupole moment Q (Stone, IAEA, INDC(NDS)-0833, 2021). A site's number counts its element's sites in the structure's order.", "Spin–orbit coupling is left out, which can move the gradients at and beside Pt. In our tests it moved some heavy elements' by next to nothing, and Bi's in Bi₂Se₃ by over half.", "The gradients are those of the magnetic state, whose order, uneven filling of the orbitals or slight distortion can give a site a gradient or an asymmetry that the structure's symmetry forbids. Where it makes a site's atoms differ, the largest is given. An NQR line leaves out the hyperfine field of that order, which would split it.", "The remaining notes are on the crystal's structure and ground state.", "r²SCAN puts the magnetic metals Cr, Fe and Co too low in energy beside many of their compounds, so one that has been made can seem unstable, most of all where that element is among its competing phases.", "r²SCAN can give a metal moments that are too large, or that the real one lacks, and can choose the wrong order."], "caution": "Some of these results are doubtful; see the notes after them.", "structure": {"cell": {"a": 3.914, "b": 11.699, "c": 7.286}, "sites": [["Fe", "2a", 0, 0, 0], ["Fe", "4i", 0, 0.326, 0], ["Fe", "4j", 0, 0.3403, 0.5], ["Pt", "4l", 0, 0.5, 0.2448], ["Pt", "8n", 0, 0.1672, 0.2568], ["Cu", "2d", 0, 0, 0.5]], "relaxed_in": "r²SCAN", "starting_structure": "a calculated one from the Alexandria database"}, "values": {"sites": {"Fe1": {"Vzz_1e21_V_per_m2": -0.74, "asymmetry": 0.01}, "Fe2": {"Vzz_1e21_V_per_m2": 3.66, "asymmetry": 0.06}, "Fe3": {"Vzz_1e21_V_per_m2": -2.45, "asymmetry": 0.39}, "Pt1": {"Vzz_1e21_V_per_m2": 9.43, "asymmetry": 0.18, "Vzz_axis": "along c"}, "Pt2": {"Vzz_1e21_V_per_m2": 8.42, "asymmetry": 0.05, "Vzz_axis": "along c"}, "Cu": {"Vzz_1e21_V_per_m2": -1.11, "asymmetry": 0.76, "isotope": "63Cu", "quadrupole_coupling_size_MHz": 5.92, "highest_NQR_line_MHz": 3.23}}}, "ground_state": {"method": "r²SCAN", "program": "dft", "energy_above_hull_meV_per_atom": 13, "magnetic_order": "ferromagnetic"}, "notes_on_the_results": {"notes": ["By Löwdin's projections in the DFT code, Pt1's d orbitals hold 9.08 electrons, and dxy + dx²−y² − (dxz + dyz)/2 − dz² is −0.06, with z along the axis of Vzz; Pt2's d orbitals hold 9.07 electrons, and dxy + dx²−y² − (dxz + dyz)/2 − dz² is −0.05, with z along the axis of Vzz. These counts move charge from anions to cations, so they compare only between sites with like neighbours, and to about 0.03 electron. A positive imbalance makes Vzz more positive, but uneven p orbitals, which aren't counted, often outweigh it.", "The gradient at Pt1 and Pt2 is what is left of large parts that cancel.", "At Fe1, Fe2, Fe3 and Cu, a coarser mesh of k-points may change the gradient by up to a quarter, or by 0.04 × 10²¹ V/m² where it is small.", "We haven't compared a gradient at Pt1 and Pt2 with measurement, so the known error doesn't cover it."]}, "run_times": {"this_property": ["r²SCAN single point with electric field gradients (12 atoms, 1,152 k-points, spin-polarised): 80 s on 16 vCPUs (Intel Xeon).", "r²SCAN single point with electric field gradients on a coarser k-mesh as a check (12 atoms, 540 k-points, spin-polarised): 82 s on 16 vCPUs (Intel Xeon).", "r²SCAN single point (12 atoms, 540 k-points, spin-polarised): 32 s on 16 vCPUs (AMD EPYC).", "Together these used 52 vCPU-minutes."]}}